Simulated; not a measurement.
{"formula": "YAgOTe", "space_group": "P4/nmm", "property": "infrared spectrum", "method": {"name": "r²SCAN, from the harmonic vibrations at Γ and the Born charges", "program": "dft", "known_error": "In our tests of r²SCAN on 200 measured infrared and Raman lines of 41 crystals, half of the frequencies were within 1.6% and nine in ten within 7%, soft ones worst, but no intensity was compared with a measurement."}, "notes": ["By symmetry, the optical modes are 2A1g + 2B1g + 4Eg, seen in Raman spectra alone; and 3A2u + 3Eu, seen in infrared spectra alone.", "Only a few kinds of bond are examined in naming a mode's motion, so it may also stretch others.", "The lines are at their harmonic, transverse frequencies. Stability away from Γ wasn't calculated. Intensities are areas, averaged over directions and for a mole of the formula as it's written. A relative one has the largest as 100, and is null where symmetry forbids the line. Brackets give the direction of the field that is absorbed. Only the main shares of the kinetic energy are given.", "The values leave out spin–orbit coupling.", "The remaining notes are on the crystal's structure and ground state.", "r²SCAN puts Cu's and Ag's filled d levels too high, so such a compound's gap is typically 0.6 to 1.1 eV too narrow, and can close.", "With spin–orbit coupling a gap in r²SCAN is usually too narrow, so it needn't be nearer the real one than the gap without."], "values": {"infrared_active_lines": 6, "strongest_line_cm-1": 332, "its_intensity_km_per_mol": 1544, "total_intensity_km_per_mol": 2924, "highest_polar_longitudinal_frequency_cm-1": 532, "lines": [{"frequency_cm-1": 42, "symmetry": "Eu (⊥ c)", "relative_intensity": 0, "raman_active": false, "kinetic_energy": "Ag 60%, Y 32%"}, {"frequency_cm-1": 69, "symmetry": "B1g", "relative_intensity": null, "raman_active": true, "kinetic_energy": "Ag 100%"}, {"frequency_cm-1": 74, "symmetry": "Eg", "relative_intensity": null, "raman_active": true, "kinetic_energy": "Te 93%"}, {"frequency_cm-1": 76, "symmetry": "Eu (⊥ c)", "relative_intensity": 12, "raman_active": false, "kinetic_energy": "Te 60%, Y 29%"}, {"frequency_cm-1": 98, "symmetry": "A2u (∥ c)", "relative_intensity": 1, "raman_active": false, "kinetic_energy": "Y 58%, Ag 30%"}, {"frequency_cm-1": 130, "symmetry": "Eg", "relative_intensity": null, "raman_active": true, "kinetic_energy": "Ag 94%"}, {"frequency_cm-1": 133, "symmetry": "A1g", "relative_intensity": null, "raman_active": true, "kinetic_energy": "Te 99%"}, {"frequency_cm-1": 137, "symmetry": "A2u (∥ c)", "relative_intensity": 8, "raman_active": false, "kinetic_energy": "Te 56%, Ag 38%"}, {"frequency_cm-1": 159, "symmetry": "Eg", "relative_intensity": null, "raman_active": true, "kinetic_energy": "Y 99%"}, {"frequency_cm-1": 217, "symmetry": "A1g", "relative_intensity": null, "raman_active": true, "kinetic_energy": "Y 99%"}, {"frequency_cm-1": 332, "symmetry": "Eu (⊥ c)", "relative_intensity": 100, "raman_active": false, "kinetic_energy": "O 86%", "motion": "stretches Y–O"}, {"frequency_cm-1": 339, "symmetry": "B1g", "relative_intensity": null, "raman_active": true, "kinetic_energy": "O 100%", "motion": "stretches Y–O"}, {"frequency_cm-1": 437, "symmetry": "A2u (∥ c)", "relative_intensity": 69, "raman_active": false, "kinetic_energy": "O 88%", "motion": "stretches Y–O"}, {"frequency_cm-1": 469, "symmetry": "Eg", "relative_intensity": null, "raman_active": true, "kinetic_energy": "O 100%", "motion": "stretches Y–O"}]}, "structure": {"origin_choice": 2, "cell": {"a": 4.04, "c": 10.012}, "sites": [["Ag", "2a", 0.75, 0.25, 0], ["Y", "2c", 0.25, 0.25, 0.3954], ["O", "2b", 0.75, 0.25, 0.5], ["Te", "2c", 0.25, 0.25, 0.7903]], "relaxed_in": "r²SCAN", "starting_structure": "a calculated one from the Alexandria database"}, "ground_state": {"method": "r²SCAN", "program": "dft", "energy_above_hull_meV_per_atom": 36, "magnetic_order": "none"}, "notes_on_the_results": {"notes": ["The Born charges, as means over directions and each element's atoms, are 1.00 for Ag, 4.62 for Y, −3.35 for O and −2.27 for Te."]}, "run_times": {"this_property": ["r²SCAN DFPT Γ-point phonons, permittivity and Born charges with their ground state (8 atoms, 100 k-points, further k-points of its own for the field's response): 37 s on 16 vCPUs (Intel Xeon)."]}}